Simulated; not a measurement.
{"formula": "Gd2Cu2O2TeS", "space_group": "P4mm", "property": "Bader charges", "method": {"name": "r²SCAN, with Bader's analysis of the density", "program": "our DFT code", "known_error": "In our tests on over 100 crystals, our DFT code's and VASP's mean charges of an element differed by 0.01 e in the median, and by about 0.3 e at most, in perchlorates, where our DFT code's match a calculation with all the electrons."}, "notes": ["A Bader charge is not an oxidation state: in a salt it's usually smaller, and in an alloy it also counts how the atoms share the space.", "Our own script averages the atoms' charges, and gives any maximum of the density on a bond between two like atoms of a non-metal or metalloid to those atoms.", "The values leave out spin–orbit coupling.", "The remaining notes are on the crystal's structure and ground state.", "The gap in r²SCAN is typically 20 to 30% too narrow, by our tests.", "With spin–orbit coupling a gap in r²SCAN is usually too narrow, so it needn't be nearer the real one than the gap without.", "r²SCAN can choose the wrong magnetic order, or give one to a crystal that really has none."], "caution": "The crystal's structure or ground state is in some doubt; see the notes after the results.", "values": {"mean_charges_e": {"Gd": 2.05, "Cu": 0.33, "O": -1.36, "Te": -0.93, "S": -1.12}, "mean_basin_volumes_Å3": {"Gd": 15.6, "Cu": 13.3, "O": 12.5, "Te": 32.8, "S": 22.1}}, "structure": {"cell": {"a": 3.935, "c": 8.887}, "sites": [["Gd", "1a", 0, 0, 0], ["Gd", "1b", 0.5, 0.5, 0.257], ["Cu", "2c", 0.5, 0, 0.6767], ["O", "2c", 0.5, 0, 0.1288], ["Te", "1a", 0, 0, 0.4706], ["S", "1b", 0.5, 0.5, 0.8233]], "relaxed_in": "r²SCAN", "starting_structure": "a calculated one from the Open Quantum Materials Database"}, "ground_state": {"method": "r²SCAN", "program": "our DFT code", "energy_above_hull_meV_per_atom": 76, "magnetic_order": "ferrimagnetic", "kind_of_order_is_decided_in_this_method": false}, "notes_on_the_results": {"notes": ["The remaining notes are on the crystal's structure and ground state.", "The magnetic order is undecided, since the lowest states are too close to rank with confidence. Its opposed Gd moments are equal, as in an antiferromagnet, and it counts as ferrimagnetic only because no symmetry relates their sites."]}, "run_times": {"this_property": ["Our DFT code, r²SCAN single point with Bader charges (8 atoms, 392 k-points, spin-polarised): 2.3 min on 4 vCPUs (Intel Xeon)."]}}